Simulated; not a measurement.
{"property": "core-level binding energies and their shifts (XPS)", "surface": "bare Si(100), with buckled dimers (p(2×2))", "species": "AcOH (acetic acid), adsorbed whole. 1 of its O is bonded to 1 Si of the surface; 1 of its C is bonded to 1 Si of the surface.", "structure_from": "r²SCAN+rVV10 in our DFT code relaxed it, after a search with a learned potential. It's the lowest structure found in which the adsorbate stays whole, and its reactions, which may lead lower, weren't searched for. In that functional it lies at -1.60 eV from the clean slab and the free adsorbate.", "series": ["Core levels after adsorption of the carboxylic acids, RCOOH, on bare Si(100), with buckled dimers (p(2×2)), changing the group R", "Core levels after adsorption of AcOH on the bare (100) faces of group IV, changing the crystal", "Core levels after adsorption of AcOH on Si(100), changing how the surface is ended"], "slab": "The slab was cut from the bulk crystal, with 7 atomic layers and an H-capped back. The lowest 2 layers and their H are held. Here its cell has 56 Si, 20 H, 2 C and 2 O in all, on 1.18 nm², which makes 0.85 of the added species per nm². The p(2×2) buckling stands in for the real face's closely related c(4×2).", "definition": "A binding energy is the energy that takes one electron out of that atom's core shell, with the other electrons relaxed and the nuclei held, as in the main line of an X-ray photoelectron spectrum (XPS). It counts from the clean face's vacuum level, with the substrate's own lines held where they are on the clean face, as spectra are aligned in practice. A measured spectrum counts from the sample's Fermi level, and so lies several eV lower, so it's the distances between the lines here, the substrate's included, that compare with one. A shift is this line less the other, so that a positive one is a higher binding energy. Its initial-state part is the change in the depth of the shell's Kohn–Sham level without a hole, and its final-state part is the rest, which is negative where the hole is better screened. Satellites, multiplets and vibrations are left out.", "method": "Plane-wave PAW DFT in VASP 6.6.1, in r²SCAN, HSE06 and PBEsol, all on that one structure, with a cutoff of 450 eV, real-space projectors, Gaussian smearing of 0.05 eV, a shifted 2×2 mesh, and the Coulomb kernel cut off across the vacuum. The PAW files are Si_GW, H, C and O. Each energy is the difference of two self-consistent total energies, with and without the hole (ΔSCF). The hole is spherical and has no spin, and the rest of the core is frozen. The runs have no spin. The electron leaves the slab. Our own classical correction turns the thin slab, with a hole in every cell, into a thick solid with one hole. It treats the hole as a charge in a layered dielectric (after Komsa and Pasquarello, Phys. Rev. Lett. 110, 095505, 2013), whose permittivity is the slab's own answer to a field in r²SCAN. With a hole the bands' fillings are held, with few or no empty bands, so VASP's warnings of too few bands and of their order are expected. The energy is minimised until a step gains under 3 meV, or for at most 16 steps (twice, if those still gain over 30), in PBEsol from the ground state's orbitals, and then in each other functional from the last one's. That aims at the state which grows out of the ground state, though where the hole pulls an empty level down, electrons can drift into it. HSE06 took one point of that mesh, plus r²SCAN's change from there to the whole mesh. Charges are Bader's, from critic2, and count the hole's own. They're only a rough guide to a shift, since a hole makes its atom's basin swell, and the border between two atoms of one element moves easily. So a species' gain of Bader electrons overstates what the hole draws from the slab, most of all where its atom is bonded to the surface. A bond here is a distance within about 0.4 Å of the sum of two covalent radii.", "scale": "The calculation gives only differences, so each functional is made to match one measured line of each element, which no shift depends on: O 1s at 539.9 eV in H2O gas (as given by Ozaki et al., 2016); C 1s at 290.84 eV in CH4 gas (as given by Wang and Chong, 2025); Si 2p3/2 at 107.1 eV in SiH4 gas (our estimate from the 107.3 eV that Ozaki et al., 2016 give for Si 2p, which we take for the doublet's centre).", "known_errors": "Our lab check was on bare and ended faces of Si, Ge, diamond and SiC, small organic molecules on Si and Ge, and bare III–V faces. r²SCAN missed 31 measured shifts between two lines of one element in one sample by 0.12 eV on average, or 25% of their mean size (HSE06 by 0.12 eV and PBEsol by 0.14 eV), and by 0.6 at most, and had the right sign in 24 of the 25 of 0.2 eV or more. It missed 6 distances between lines of unlike elements by 0.17 eV on average, or 0.06% (HSE06 by 0.16 eV and PBEsol by 0.24 eV), and by 0.3 at most. In a change of those from one species or surface to another it missed by 0.23 eV, or 25% of the changes' mean size. That met our own marks. On the molecules by which we chose the PAW files, r²SCAN's shifts differed on average from those of all-electron PySCF, whose whole core relaxes, by 0.03 eV for O (2%; 8 molecules; 0.05 eV in the final-state part alone), 0.05 eV for C (1%; 10 molecules; 0.03 eV in the final-state part alone) and 0.18 eV for Si (7%; 6 molecules; 0.11 eV in the final-state part alone). In tests on a few insulators and semiconductors, a line moved by 0.03 eV on average and 0.16 at most with the holes twice as far apart, at the same coverage (21 holes, in PBEsol); by 0.03 eV on average and 0.10 at most with a thicker slab (9 holes, in PBEsol); by 0.01 eV on average and 0.08 at most with a finer k-mesh (15 holes, in PBEsol); by 0.03 eV on average and 0.13 at most with a cutoff of 600 eV and exact projectors (9 holes, in r²SCAN). No shift of a surface species from a free molecule was checked against measurements, and such a one also has the error of the face's vacuum level. The lines are for this coverage, and include the field of the species in the other cells. In three PBEsol tests outside metals, a quarter of the coverage moved a line by 0.14 to 0.37 eV, or 14 to 27% of the species' change to the vacuum level. A line also depends on its structure: bonds 0.02 Å shorter moved one molecule's Hf 4f by 0.22 eV.", "substrate": {"about": "Its own lines are of a hole on one atom near the clean slab's middle, which is only 4 Å under its outermost atoms, moved by their initial-state shifts to the mean of that element's atoms there.", "binding_energy_eV": {"Si 2p3/2": {"r²SCAN": 104.24, "HSE06": 104.29, "PBEsol": 104.34}}, "standard_deviation_of_those_atoms'_levels_in_r²SCAN_eV": {"Si": 0.17}, "electronic_permittivity_in_the_slab's_middle_in_r²SCAN": 12.3, "change_of_the_vacuum_level_from_the_clean_face's_in_r²SCAN_eV": 0.03}, "lines": [{"line": "O 1s", "atom": "O1", "which_is": "O in AcOH, bonded to C, and to Si of the surface", "atoms_like_it_with_itself": 1, "bond_lengths_ang": {"C": [1.44], "surface Si": [1.7]}, "height_over_the_clean_face's_outermost_heavy_atom_ang": 1.3, "binding_energy_eV": {"r²SCAN": 536.12, "HSE06": 536.04, "PBEsol": 536.22}, "shifts": [{"from": "free AcOH's O bonded to C", "eV": {"HSE06": -2.16, "PBEsol": -2.04}, "initial-state_part_in_r²SCAN_eV": 0.9, "final-state_part_in_r²SCAN_eV": -2.96}], "in_r²SCAN": {"bader_charge_without_and_with_the_hole_e": [-1.34, -0.8], "species'_gain_of_bader_electrons_with_the_hole": 0.38, "correction_for_the_hole's_images_already_included_eV": 2.53}}, {"line": "C 1s", "atom": "C2", "which_is": "C in AcOH, bonded to 2 O and C, and to Si of the surface", "atoms_like_it_with_itself": 1, "bond_lengths_ang": {"O": [1.39, 1.44], "C": [1.5], "surface Si": [2.03]}, "height_over_the_clean_face's_outermost_heavy_atom_ang": 1.5, "binding_energy_eV": {"r²SCAN": 291.69, "HSE06": 291.72, "PBEsol": 291.73}, "shifts": [{"from": "free AcOH's C bonded to 2 O and C", "eV": {"r²SCAN": -3.57, "HSE06": -3.75, "PBEsol": -3.43}, "initial-state_part_in_r²SCAN_eV": -0.04, "final-state_part_in_r²SCAN_eV": -3.53}], "in_r²SCAN": {"bader_charge_without_and_with_the_hole_e": [0.56, -0.25], "species'_gain_of_bader_electrons_with_the_hole": 0.48, "correction_for_the_hole's_images_already_included_eV": 2.57}}, {"line": "O 1s", "atom": "O3", "which_is": "O in AcOH, bonded to H and C", "atoms_like_it_with_itself": 1, "bond_lengths_ang": {"H": [0.97], "C": [1.39]}, "height_over_the_clean_face's_outermost_heavy_atom_ang": 2.1, "binding_energy_eV": {"r²SCAN": 537.2, "HSE06": 537.12, "PBEsol": 537.2}, "shifts": [{"from": "free AcOH's O bonded to H and C", "eV": {"r²SCAN": -2.94, "HSE06": -3.03, "PBEsol": -2.94}, "initial-state_part_in_r²SCAN_eV": -0.46, "final-state_part_in_r²SCAN_eV": -2.48}], "in_r²SCAN": {"bader_charge_without_and_with_the_hole_e": [-1.19, -0.77], "species'_gain_of_bader_electrons_with_the_hole": 0.38, "correction_for_the_hole's_images_already_included_eV": 2.69}}, {"line": "C 1s", "atom": "C4", "which_is": "C in AcOH, bonded to 3 H and C", "atoms_like_it_with_itself": 1, "bond_lengths_ang": {"H": [1.09, 1.09, 1.09], "C": [1.5]}, "height_over_the_clean_face's_outermost_heavy_atom_ang": 2.5, "binding_energy_eV": {"r²SCAN": 289.45, "HSE06": 289.4, "PBEsol": 289.43}, "shifts": [{"from": "free AcOH's C bonded to 3 H and C", "eV": {"r²SCAN": -2.13, "HSE06": -2.21, "PBEsol": -2.13}, "initial-state_part_in_r²SCAN_eV": -0.15, "final-state_part_in_r²SCAN_eV": -1.98}], "in_r²SCAN": {"bader_charge_without_and_with_the_hole_e": [0.07, -1.11], "species'_gain_of_bader_electrons_with_the_hole": 0.29, "correction_for_the_hole's_images_already_included_eV": 2.88}}, {"line": "Si 2p3/2", "atom": "Si5", "which_is": "surface Si bonded to 3 Si, and to C of the species", "atoms_like_it_with_itself": 1, "bond_lengths_ang": {"Si": [2.33, 2.34, 2.34], "species C": [2.03]}, "height_over_the_clean_face's_outermost_heavy_atom_ang": -0.4, "binding_energy_eV": {"r²SCAN": 104.13, "HSE06": 104.2, "PBEsol": 104.24}, "shifts": [{"from": "the substrate's own line", "eV": {"r²SCAN": -0.11, "HSE06": -0.09, "PBEsol": -0.1}, "initial-state_part_in_r²SCAN_eV": -0.19, "final-state_part_in_r²SCAN_eV": 0.08}], "in_r²SCAN": {"bader_charge_without_and_with_the_hole_e": [0.52, -0.95], "correction_for_the_hole's_images_already_included_eV": 2.36}}, {"line": "Si 2p3/2", "atom": "Si6", "which_is": "surface Si bonded to 3 Si, and to O of the species", "atoms_like_it_with_itself": 1, "bond_lengths_ang": {"Si": [2.34, 2.35, 2.35], "species O": [1.7]}, "height_over_the_clean_face's_outermost_heavy_atom_ang": -0.4, "binding_energy_eV": {"r²SCAN": 104.66, "HSE06": 104.69, "PBEsol": 104.71}, "shifts": [{"from": "the substrate's own line", "eV": {"r²SCAN": 0.41, "HSE06": 0.4, "PBEsol": 0.37}, "initial-state_part_in_r²SCAN_eV": 0.18, "final-state_part_in_r²SCAN_eV": 0.23}], "in_r²SCAN": {"bader_charge_without_and_with_the_hole_e": [0.69, -0.32], "correction_for_the_hole's_images_already_included_eV": 2.32}}], "agreement_of_the_functionals": {"shifts_whose_sign_they_agree_on": 5, "shifts_whose_sign_they_disagree_on": 0, "other_shifts_within_0.1_eV_of_zero_in_one_or_more": 1, "their_mean_span": "0.11 eV, or 6% of the shifts' mean size"}, "clean_face's_top_atoms'_binding_energies_in_r²SCAN_eV": ["Si bonded to 3 Si, 0.0 Å deep: 103.74", "Si bonded to 4 Si, 1.5 Å deep: 104.27", "Si bonded to 3 Si, 0.7 Å deep: 104.46"], "structure": {"about": "In Å, with z along the outward normal. The atoms with lines are numbered, and the rest of the species and the slab's nearest atoms follow.", "cell_ang": [[10.872, 0.0, 0.0], [0.0, 10.872, 0.0], [0.0, 0.0, 23.0]], "atoms": ["O1 0.00 0.00 0.00", "C2 1.09 -0.91 0.26", "O3 2.15 -0.21 0.84", "C4 0.66 -2.00 1.19", "Si5 1.49 -1.50 -1.64", "Si6 -0.18 0.14 -1.68", "H 1.50 -2.65 1.42", "H -0.14 -2.59 0.74", "H 0.28 -1.55 2.12", "H 2.17 0.68 0.46", "Si 3.34 -0.66 -2.79", "Si 0.63 -3.37 -2.76", "Si -2.05 -0.83 -2.73", "Si 0.78 2.00 -2.75", "Si 2.43 2.93 -1.30", "Si 4.04 1.40 -2.00", "Si -1.45 -4.07 -2.00", "Si -0.71 -2.04 -4.25", "Si 2.00 0.67 -4.26", "Si -2.99 -2.49 -1.28"]}, "run_times": ["the ground state of a slab in VASP, in PBEsol and then r²SCAN, with its answer to a field (80 atoms): 359 s on 16 vCPUs (AMD EPYC).", "the ground state of a slab in VASP, in PBEsol and then r²SCAN and then HSE06 (80 atoms): 455 s on 16 vCPUs (AMD EPYC).", "a core hole of a slab in VASP, in PBEsol and then r²SCAN, 6 runs (80 atoms): 194 to 400 s each on 16 vCPUs (AMD EPYC, Intel Xeon).", "a core hole of a slab in VASP, in PBEsol and then r²SCAN and then HSE06, 6 runs (80 atoms): 280 to 493 s each on 16 vCPUs (AMD EPYC)."]}